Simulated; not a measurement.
{"formula": "ZnCr2S4", "space_group": "Fd-3m", "property": "the elastic constants, and the bulk, shear and Young's moduli, in a hybrid", "method": {"name": "small strains in a hybrid, starting from the crystal as relaxed in r²SCANh", "program": "dft", "run_in": "r²SCANh", "as_run": ["The DFT code strained the relaxed crystal in r²SCANh. Its stresses aren't corrected for its coarse k-mesh, since r²SCAN may not hold this insulator's state."], "in_general": "The crystal is strained slightly along each independent direction, in the hybrid that relaxed it and its own magnetic order. Each cell's atoms are relaxed on a coarse k-mesh, and r²SCAN's change of stress on a fine one corrects for that, except in a magnetic or correlated insulator, or where a strain nearly closes r²SCAN's gap. The moduli are Hill's means at 0 K. The DFT code relaxes the crystal and each strained cell's atoms, and gives the stresses. Our own scripts combine them and fit the constants."}, "notes": ["The DFT code strained the relaxed crystal in r²SCANh. Its stresses aren't corrected for its coarse k-mesh, since r²SCAN may not hold this insulator's state."], "values": {"bulk_modulus_in_GPa": 98, "shear_modulus_in_GPa": 49, "Young's_modulus_in_GPa": 125}, "structure": {"origin_choice": 2, "cell": {"a": 10.004}, "sites": [["Zn", "8a", 0.125, 0.125, 0.125], ["Cr", "16d", 0.5, 0.5, 0.5], ["S", "32e", 0.2596, 0.2596, 0.2596]], "relaxed_in": "r²SCANh", "starting_structure": "a measured one from the Crystallography Open Database"}, "notes_on_the_results": {"notes": ["Elastic constants in GPa (atoms relaxed under strains of about 1%): C₁₁ = 148, C₁₂ = 73.3, C₄₄ = 58.1.", "A polycrystal, by Hill's mean: bulk modulus 98.2 GPa, shear modulus 48.7 GPa, Young's modulus 125 GPa, Poisson's ratio 0.29."]}, "run_times": {"this_calculation": ["r²SCANh relaxation in a fixed cell for the elastic constants, 3 runs (14 atoms, 3×3×3 k-mesh, spin-polarised): from 26 s (1 step) to 96 s (3 steps) on 16 vCPUs (Intel Xeon), summing to 2.7 min."]}}